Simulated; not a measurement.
{"formula": "Zr4C2P", "space_group": "Cmcm", "property": "Bader charges", "method": {"name": "r²SCAN, with Bader's analysis of the density", "program": "our DFT code", "known_error": "In our tests on over 100 crystals, our DFT code's and VASP's mean charges of an element differed by 0.01 e in the median, and by about 0.3 e at most, in perchlorates, where our DFT code's match a calculation with all the electrons."}, "notes": ["Sites are numbered by element in the order of the structure's list, and are given only where an element's atoms differ by 0.05 e or more.", "A Bader charge is not an oxidation state: in a salt it's usually smaller, and in an alloy it also counts how the atoms share the space.", "Our own script averages the atoms' charges, and gives any maximum of the density on a bond between two like atoms of a non-metal or metalloid to those atoms.", "Electrons between the atoms, as in an electride, count as an atom's unless the density has a maximum there."], "values": {"mean_charges_e": {"Zr": 1.57, "C": -2.19, "P": -1.9}, "charges_of_unlike_sites_e": {"Zr1": 1.75, "Zr2": 1.42, "Zr3": 1.55}, "mean_basin_volumes_Å3": {"Zr": 14.2, "C": 15.2, "P": 23.7}}, "structure": {"cell": {"a": 3.444, "b": 11.117, "c": 11.573}, "sites": [["Zr", "4a", 0, 0, 0], ["Zr", "4c", 0, 0.4337, 0.25], ["Zr", "8f", 0, 0.2667, 0.61], ["C", "8f", 0, 0.3635, 0.0631], ["P", "4c", 0, 0.1068, 0.25]], "relaxed_in": "r²SCAN", "starting_structure": "a calculated one from the Alexandria database"}, "ground_state": {"method": "r²SCAN", "program": "our DFT code", "energy_above_hull_meV_per_atom": 28, "magnetic_order": "none"}, "run_times": {"this_property": ["Our DFT code, r²SCAN single point with Bader charges (14 atoms, 450 k-points): 12 s on 16 vCPUs (AMD EPYC)."]}}